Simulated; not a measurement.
{"formula": "V2O2F3", "space_group": "P-1", "property": "band gap and magnetic moments under pressure", "method": {"name": "r²SCAN+U (U = 1 eV on V), from cells of slightly less and more volume with the shape and atoms relaxed, at 0 K", "program": "dft", "known_error": "In our tests of r²SCAN on nine mostly stiff crystals without moments, the gap's dE/d ln V was on average 1.0 eV from the measured one and its dE/dP 7 meV per GPa, though a soft crystal's error per GPa can be many times that, and those tests say nothing of a magnet's slopes."}, "notes": ["The remaining notes are on the crystal's structure and ground state.", "In our tests on five chlorides and bromides, the gap in r²SCAN with a U was up to 1.5 eV too narrow. We have tested no fluoride, whose gap may be several eV too narrow.", "r²SCAN+U can choose the wrong magnetic order, or give one to a crystal that really has none.", "With a U, an order of the d orbitals can distort a crystal far more than it really does."], "caution": "Some of these results are doubtful; see the notes after them.", "structure": {"cell": {"a": 4.674, "b": 5.355, "c": 6.579, "alpha": 102.29, "beta": 109.56, "gamma": 90.17}, "sites": [["V", "2i", 0.0643, 0.2159, 0.1902], ["V", "2i", 0.3929, 0.2809, 0.7957], ["O", "2i", 0.1298, 0.1216, 0.9091], ["O", "2i", 0.2635, 0.6239, 0.9031], ["F", "2i", 0.0907, 0.241, 0.4927], ["F", "2i", 0.3359, 0.5304, 0.2997], ["F", "2i", 0.4531, 0.0405, 0.2932]], "relaxed_in": "r²SCAN+U (U = 1 eV on V)", "starting_structure": "a guess, made by putting other elements into another crystal's structure, and relaxing or resizing it with learned potentials"}, "values": {"gap_slope_with_pressure_meV_per_GPa": null, "gap_slope_with_log_volume_eV": null, "least_direct_gap_slope_with_log_volume_eV": null, "log_moment_slope_with_log_volume": 0.17, "hydrostatic_bulk_modulus_GPa": 113}, "ground_state": {"method": "r²SCAN+U", "program": "dft", "energy_above_hull_meV_per_atom": 8, "band_gap_eV": 0.63, "magnetic_order": "ferromagnetic"}, "notes_on_the_results": {"notes": ["With 2% less and more volume (steps of 0.02 in ln V), and the shape and atoms relaxed, in the same magnetic order, the pressure changes by +2.38 and −2.14 GPa, which is a bulk modulus of 113 GPa. Each 1% of volume changes a by 0.41%, b by 0.26% and c by 0.28%, and the angles too.", "The r²SCAN+U gap changes by −41 meV when squeezed and by +29 meV when stretched. Those make no single slope. The squeezed side alone gives a dE/d ln V of 2.07 eV and the stretched side 1.45, and neither counts as a result.", "The least direct gap changes by +7 meV when squeezed and by +13 meV when stretched. Those make no single slope. The squeezed side alone gives a dE/d ln V of −0.36 eV and the stretched side 0.64, and neither counts as a result.", "The integral of the spin density's size, which is 0.49 μB per atom, changes by −0.37% when squeezed and by +0.33% when stretched, so d ln m/d ln V is 0.17. The net moment doesn't change.", "The remaining notes are on the crystal's structure and ground state.", "The crystal's relaxation began in space group C2/c with 14 atoms in the primitive cell, and didn't keep that symmetry."]}, "run_times": {"this_property": ["r²SCAN+U relaxation in a fixed cell, 11 runs (14 atoms, 280 k-points, spin-polarised): from 40 s (1 step) to 3.2 min (7 steps) on 16 vCPUs (AMD EPYC), summing to 25 min.", "r²SCAN+U single point with band energies, 3 runs (14 atoms, 280 k-points, spin-polarised): from 26 s to 37 s (both of those: bands at 112 k-points) on 16 vCPUs (AMD EPYC), summing to 99 s.", "Together these used 7.2 vCPU-hours."]}}